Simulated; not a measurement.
{"formula": "TiNbNi2", "space_group": "P4/mmm", "property": "plasma frequency and Fermi velocity", "method": {"name": "r²SCAN", "program": "The DFT code and BoltzTraP2 26.3.1", "known_error": "In our tests on 28 metals, its plasma frequencies missed the measured ones by 13% in the median and were mostly too high, most of all in the magnets Fe and FeSn, at 1.7 and 2.6 times the measured."}, "notes": ["BoltzTraP2 interpolated the bands from 312 irreducible k-points. The sums over the Fermi surface are at 300 K, without spin–orbit coupling. The plasma frequency is Drude's, unscreened. All electrons are taken to have one mean free path λ, which isn't calculated. Correlations that make electrons heavier are left out."], "values": {"plasma_frequency_eV": 5.23, "rms_fermi_velocity_1e5_m_per_s": 4.27, "resistivity_times_mean_free_path_1e-16_ohm_m2": 8.23, "lowest_plasma_frequency_eV": 3.43, "highest_plasma_frequency_eV": 5.92, "resistivity_times_mean_free_path_along_best_axis_1e-16_ohm_m2": 6.31, "resistivity_times_mean_free_path_along_worst_axis_1e-16_ohm_m2": 20.9}, "structure": {"cell": {"a": 2.917, "c": 6.457}, "sites": [["Ti", "1a", 0, 0, 0], ["Nb", "1b", 0, 0, 0.5], ["Ni", "2h", 0.5, 0.5, 0.2149]], "relaxed_in": "r²SCAN", "starting_structure": "a calculated one from the Alexandria database"}, "ground_state": {"method": "r²SCAN", "program": "dft", "energy_above_hull_meV_per_atom": 90, "magnetic_order": "none"}, "notes_on_the_results": {"notes": ["The plasma frequency is 5.92 eV in the ab plane and 3.43 along c, with a root mean square of 5.23. On their own k-mesh, these sums have 0.79 states per eV and atom at the Fermi level.", "The resistivity times λ is 6.31 × 10⁻¹⁶ Ω m² in the ab plane and 20.9 along c, with a harmonic mean of 8.23."]}, "run_times": {"this_property": ["r²SCAN single point with band energies, 3 runs (4 atoms, 768 k-points): from 8 s (bands at 126 k-points) to 13 s (bands at 312 k-points) on 4 vCPUs, summing to 32 s.", "BoltzTraP2, band interpolation and Boltzmann transport, 2 runs (4 atoms, 5 bands): 8 s (126 irreducible k-points) and 9 s (312 irreducible k-points) on 4 vCPUs (Intel Xeon).", "Together these used 3.3 vCPU-minutes."]}}